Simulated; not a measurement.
{"material": "amorphous SiO₂/largely crystalline HfO₂ with an oxide layer of 50% Ca and 50% Ga", "family": "dipole layers between amorphous silica and largely crystalline hafnia", "design": {"dopant": "Ca", "codopant": "Ga", "share": 50}, "added_cations_1e14_per_cm2": {"Ca": 3.63, "Ga": 3.63}, "method": "Learned potentials made this structure. NEP89 quenched the two films, and PET-MAD relaxed them, and then, with every mass set to 25 u, melted the middle of the stack at 5000 K, held it at 3200 K for 4.5 ps, cooled it to 1400 K in 9 ps and then to 100 K, and relaxed it. r²SCAN at 500 eV (PAW, Γ point, dipole correction) then relaxed it for up to 12 steps, towards 0.12 eV/Å. Atoms tagged 0 stayed where the potentials put them, and those tagged 2 moved as one body. The undoped stacks' and crystalline oxides' values were calculated beforehand in the DFT code, with the same PAW files. A threshold shift is the vacuum step of a blank, which is the same stack with a layer of HfO₂, less this stack's.", "check_against_measurements": "This method missed its check: for six elements, differences between mean shifts were 0.32 V off, where 0.25 was allowed and predicting no change gives 0.44. That supports a large change's direction, and not its size. The other quantities are unchecked. No measured shift was compared for Ca. No measured shift was compared for Ga.", "limits": "There is no silicon channel, gate metal or fixed charge, and the layer was put at the interface by hand. The potentials have no explicit long-range electrostatics. PET-MAD's energies favour large dipoles more than r²SCAN's do, so it probably exaggerates differences between layers. The slab's free faces can set its gap. The melt's height is fixed by an assumed volume for each oxide, which the added thickness mostly repeats.", "note": "This is one small glass. Its step scatters from glass to glass by 0.6 to 1.2 V, depending on the layer, so only the mean of many is a prediction. A state's shares are as the DFT code divides it among the atoms, and another division would give other shares.", "zero_of_the_shifts": "The blank only adds HfO₂ to HfO₂, which should shift nothing, yet its vacuum step lies 0.26 ± 0.05 V from that of the stack with no layer, for an unknown cause. So the zero of these shifts is unsure by about that much, and those from the blank were mostly more negative than the measured ones.", "threshold_shift_of_all_cells_V": {"mean": -0.454, "standard_error": 0.081, "cells": 127, "mean_from_the_stack_with_no_layer": -0.193}, "r2SCAN": {"vacuum_step_hafnia_less_silica_eV": -0.051, "slab_gap_eV": 4.207, "highest_filled_state_shares": {"O": 0.96, "Si": 0.0, "Hf": 0.04, "Ga": 0.0, "Ca": 0.0}, "lowest_empty_state_shares": {"O": 0.65, "Si": 0.16, "Hf": 0.1, "Ga": 0.05, "Ca": 0.04}, "threshold_shift_V": -1.771, "largest_force_left_eV_per_angstrom": 0.1, "dopants": {"Ca": {"effective_coordination_number": 4.99, "oxygen_bond_angstrom": 2.33, "share_of_its_oxygens_on_Si": 0.4, "share_of_its_oxygens_on_Hf": 0.75}, "Ga": {"effective_coordination_number": 4.1, "oxygen_bond_angstrom": 1.857, "share_of_its_oxygens_on_Si": 0.24, "share_of_its_oxygens_on_Hf": 0.82}}, "Si_O_Si_bridges": 43, "oxygens_on_one_Si": 10, "O_O_bonds": 0}, "structure_from_the_learned_potentials": {"cell_angstrom": [10.5, 10.5, 28.0], "elements": "O O Si O O O O O O Si Si Si Si O O Si O Si O O O Si Si O O Si O O Si O O O O Si O Si Si O O Si O O O O O O O O Si O O O Si O O O O Si Si Si Si O Si Si O O O O O Si O O Hf O O Hf O Hf Hf O O O Hf Hf O O Hf O Hf O Hf O O O Hf O Hf O O O O O Hf O O O O O O O O O O O O O O O O Hf O O Hf Hf O O O Hf O O Hf Hf O O O Hf O O Hf Hf O Hf Hf Hf O O Ga O O Ga O Ca Ga Ca Ca O O Ga O O Ca O", "tags": "110010010100100011101110111010101001111001101001011001010110000100111010212121212121211122222212111112212222111211112111111211222211222212212122111111111111111111", "positions_angstrom": [[8.585, 2.566, 12.18], [4.533, 8.202, 9.649], [0.344, 5.976, 5.935], [9.718, 9.804, 5.124], [3.465, 2.239, 12.202], [4.152, 6.838, 7.622], [7.251, 0.693, 5.008], [9.147, 4.626, 10.707], [0.529, 8.757, 7.242], [5.752, 0.63, 10.582], [0.458, 9.596, 8.615], [3.5, 6.407, 6.195], [5.551, 4.909, 11.648], [6.832, 5.11, 6.485], [0.654, 3.058, 7.667], [5.507, 4.121, 6.354], [6.776, 10.412, 9.513], [9.412, 8.697, 11.151], [7.774, 5.728, 8.806], [6.113, 8.684, 7.628], [1.823, 2.312, 9.992], [5.627, 3.248, 9.356], [8.16, 5.88, 10.364], [4.323, 5.068, 5.738], [0.437, 8.461, 11.807], [1.717, 9.22, 11.147], [1.859, 4.683, 14.358], [5.189, 3.599, 7.862], [0.609, 2.083, 8.95], [5.562, 2.706, 5.482], [6.87, 5.861, 11.368], [8.28, 10.356, 7.211], [6.541, 1.082, 11.931], [6.818, 10.139, 7.895], [4.544, 0.043, 5.092], [2.059, 1.829, 11.534], [0.51, 4.762, 15.318], [4.548, 10.225, 11.107], [9.707, 9.419, 9.683], [5.759, 1.071, 5.645], [3.595, 9.379, 7.242], [5.457, 8.014, 12.264], [9.814, 3.973, 14.553], [9.48, 6.137, 6.865], [1.089, 2.62, 12.606], [8.721, 3.647, 7.216], [3.735, 7.748, 5.233], [1.729, 9.136, 9.532], [0.486, 8.895, 5.608], [9.736, 2.198, 9.816], [8.945, 7.198, 10.724], [1.92, 6.02, 6.413], [4.563, 8.34, 8.046], [8.033, 0.622, 17.307], [1.916, 9.595, 5.164], [4.999, 4.453, 10.216], [0.292, 7.362, 5.039], [4.479, 8.607, 11.218], [7.011, 2.335, 12.811], [8.717, 0.44, 5.74], [3.476, 9.358, 5.614], [0.119, 4.393, 5.456], [10.071, 3.192, 6.451], [8.665, 3.098, 10.563], [9.642, 1.796, 5.738], [0.574, 0.648, 8.238], [2.927, 8.33, 11.747], [5.02, 1.84, 9.804], [10.112, 5.188, 19.339], [8.234, 5.179, 7.352], [8.471, 9.246, 12.287], [5.866, 0.78, 7.241], [6.606, 6.026, 21.465], [6.562, 5.857, 19.329], [4.857, 7.139, 21.174], [4.29, 8.9, 15.556], [6.604, 4.653, 22.937], [4.988, 4.316, 18.844], [1.358, 3.362, 22.565], [4.571, 3.872, 14.785], [3.108, 4.653, 22.936], [6.449, 0.587, 19.355], [8.357, 8.612, 22.561], [3.322, 1.651, 17.365], [1.359, 9.867, 20.978], [9.959, 8.649, 18.637], [8.204, 4.828, 18.746], [0.804, 4.144, 16.804], [3.106, 6.026, 21.463], [3.106, 9.903, 22.937], [10.107, 0.779, 21.461], [10.107, 4.655, 22.938], [3.107, 2.212, 22.992], [6.607, 7.462, 22.99], [1.019, 10.338, 15.592], [1.358, 4.617, 20.981], [1.276, 9.945, 18.848], [5.48, 5.096, 17.096], [2.666, 1.733, 15.349], [3.107, 3.367, 18.437], [8.659, 6.365, 17.392], [8.355, 4.617, 20.982], [8.357, 3.362, 22.565], [9.855, 9.078, 15.712], [10.107, 2.214, 22.989], [3.106, 7.462, 22.988], [4.857, 1.891, 21.175], [10.107, 7.465, 22.989], [6.22, 8.845, 15.14], [3.76, 7.05, 14.896], [6.714, 3.317, 19.28], [8.355, 9.867, 20.977], [6.721, 8.705, 18.594], [1.555, 8.851, 17.077], [7.918, 3.55, 17.107], [3.181, 0.671, 19.229], [8.356, 7.142, 21.174], [6.602, 5.665, 14.756], [3.277, 5.752, 19.268], [6.441, 3.85, 15.786], [3.011, 8.689, 19.344], [5.334, 2.495, 17.158], [2.966, 3.07, 13.97], [6.606, 0.776, 21.465], [1.388, 0.854, 17.329], [2.499, 9.433, 14.605], [10.106, 9.905, 22.931], [1.358, 8.612, 22.561], [4.856, 9.864, 20.98], [1.358, 1.894, 21.174], [8.359, 9.888, 18.88], [1.448, 4.682, 18.659], [4.858, 4.615, 20.979], [6.608, 2.212, 22.991], [6.607, 9.903, 22.936], [4.857, 8.61, 22.564], [0.233, 6.38, 15.249], [8.356, 1.893, 21.174], [3.106, 0.776, 21.465], [10.281, 7.509, 16.944], [1.356, 7.142, 21.173], [4.879, 9.572, 18.858], [10.106, 6.027, 21.465], [4.858, 3.361, 22.563], [4.364, 5.483, 12.545], [7.123, 2.179, 14.399], [4.792, 5.709, 14.328], [1.4, 6.459, 17.755], [6.192, 3.647, 12.443], [2.947, 7.301, 18.196], [10.148, 0.942, 14.52], [1.868, 7.237, 13.725], [6.928, 1.925, 18.057], [7.222, 7.648, 13.322], [8.085, 0.011, 15.135], [10.093, 0.554, 19.408], [4.414, 10.432, 17.013], [10.048, 2.476, 13.598], [1.696, 0.255, 11.617], [4.461, 7.913, 17.35], [6.568, 7.093, 17.022], [7.236, 3.082, 9.79]]}, "structure_after_r2SCAN": {"cell_angstrom": [10.5, 10.5, 28.0], "elements": "O O Si O O O O O O Si Si Si Si O O Si O Si O O O Si Si O O Si O O Si O O O O Si O Si Si O O Si O O O O O O O O Si O O O Si O O O O Si Si Si Si O Si Si O O O O O Si O O Hf O O Hf O Hf Hf O O O Hf Hf O O Hf O Hf O Hf O O O Hf O Hf O O O O O Hf O O O O O O O O O O O O O O O O Hf O O Hf Hf O O O Hf O O Hf Hf O O O Hf O O Hf Hf O Hf Hf Hf O O Ga O O Ga O Ca Ga Ca Ca O O Ga O O Ca O", "tags": "110010010100100011101110111010101001111001101001011001010110000100111010212121212121211122222212111112212222111211112111111211222211222212212122111111111111111111", "positions_angstrom": [[8.559, 2.635, 12.105], [4.53, 8.214, 9.642], [0.344, 5.976, 5.935], [9.718, 9.804, 5.124], [3.49, 2.338, 12.12], [4.152, 6.838, 7.622], [7.251, 0.693, 5.008], [9.174, 4.657, 10.638], [0.529, 8.757, 7.242], [5.763, 0.662, 10.573], [0.458, 9.596, 8.615], [3.5, 6.407, 6.195], [5.556, 5.009, 11.584], [6.832, 5.11, 6.485], [0.654, 3.058, 7.667], [5.507, 4.121, 6.354], [6.78, 10.43, 9.508], [9.43, 8.739, 11.123], [7.791, 5.78, 8.785], [6.113, 8.684, 7.628], [1.881, 2.346, 9.907], [5.641, 3.284, 9.352], [8.198, 5.926, 10.342], [4.323, 5.068, 5.738], [0.449, 8.569, 11.799], [1.738, 9.305, 11.133], [1.801, 4.9, 14.201], [5.189, 3.599, 7.862], [0.628, 2.084, 8.937], [5.562, 2.706, 5.482], [6.898, 5.928, 11.319], [8.28, 10.356, 7.211], [6.536, 1.125, 11.925], [6.818, 10.139, 7.895], [4.544, 0.043, 5.092], [2.089, 1.918, 11.466], [0.442, 4.974, 15.153], [4.556, 10.255, 11.084], [9.693, 9.414, 9.637], [5.759, 1.071, 5.645], [3.595, 9.379, 7.242], [5.479, 8.039, 12.228], [9.761, 4.177, 14.363], [9.48, 6.137, 6.865], [1.093, 2.781, 12.448], [8.721, 3.647, 7.216], [3.735, 7.748, 5.233], [1.735, 9.159, 9.523], [0.486, 8.895, 5.608], [9.765, 2.21, 9.809], [9.031, 7.209, 10.732], [1.92, 6.02, 6.413], [4.563, 8.34, 8.046], [8.032, 0.891, 17.104], [1.916, 9.595, 5.164], [5.032, 4.536, 10.148], [0.292, 7.362, 5.039], [4.485, 8.639, 11.204], [6.996, 2.423, 12.745], [8.717, 0.44, 5.74], [3.476, 9.358, 5.614], [0.119, 4.393, 5.456], [10.071, 3.192, 6.451], [8.679, 3.134, 10.501], [9.642, 1.796, 5.738], [0.574, 0.648, 8.238], [2.933, 8.396, 11.727], [5.038, 1.88, 9.807], [10.111, 5.532, 19.114], [8.234, 5.179, 7.352], [8.46, 9.323, 12.207], [5.866, 0.78, 7.241], [6.6, 6.364, 21.247], [6.551, 6.163, 19.103], [4.851, 7.477, 20.956], [4.308, 9.156, 15.376], [6.598, 4.991, 22.719], [4.976, 4.609, 18.654], [1.352, 3.7, 22.347], [4.536, 4.091, 14.674], [3.102, 4.991, 22.718], [6.443, 0.899, 19.143], [8.351, 8.95, 22.343], [3.316, 1.934, 17.163], [1.354, 10.206, 20.76], [9.96, 8.939, 18.439], [8.199, 5.118, 18.556], [0.734, 4.381, 16.639], [3.1, 6.364, 21.245], [3.1, 10.241, 22.719], [10.101, 1.117, 21.243], [10.101, 4.994, 22.72], [3.101, 2.55, 22.774], [6.601, 7.8, 22.772], [1.051, 10.571, 15.407], [1.352, 4.955, 20.763], [1.261, 10.232, 18.648], [5.476, 5.354, 16.89], [2.634, 1.973, 15.149], [3.104, 3.671, 18.204], [8.62, 6.648, 17.189], [8.349, 4.955, 20.764], [8.351, 3.7, 22.347], [9.879, 9.29, 15.522], [10.101, 2.552, 22.771], [3.1, 7.8, 22.77], [4.851, 2.229, 20.957], [10.101, 7.803, 22.771], [6.242, 9.048, 14.992], [3.759, 7.277, 14.772], [6.694, 3.618, 19.089], [8.349, 10.205, 20.759], [6.714, 9.01, 18.414], [1.56, 9.106, 16.888], [7.933, 3.819, 16.928], [3.197, 0.986, 19.012], [8.35, 7.48, 20.956], [6.594, 5.846, 14.55], [3.264, 6.064, 19.054], [6.44, 4.064, 15.623], [3.001, 8.994, 19.144], [5.342, 2.747, 16.969], [2.96, 3.316, 13.806], [6.6, 1.114, 21.247], [1.391, 1.114, 17.13], [2.519, 9.658, 14.417], [10.1, 10.243, 22.713], [1.352, 8.95, 22.343], [4.85, 10.202, 20.762], [1.352, 2.232, 20.956], [8.362, 10.18, 18.681], [1.446, 4.972, 18.463], [4.852, 4.953, 20.761], [6.602, 2.55, 22.773], [6.601, 10.241, 22.718], [4.851, 8.948, 22.346], [0.141, 6.583, 15.074], [8.35, 2.231, 20.956], [3.1, 1.114, 21.247], [10.265, 7.746, 16.775], [1.35, 7.48, 20.955], [4.871, 9.876, 18.662], [10.1, 6.366, 21.247], [4.852, 3.699, 22.345], [4.333, 5.568, 12.436], [7.103, 2.322, 14.33], [4.768, 5.926, 14.209], [1.417, 6.715, 17.5], [6.171, 3.715, 12.342], [2.919, 7.614, 17.98], [10.142, 1.117, 14.338], [1.826, 7.398, 13.667], [6.954, 2.218, 17.863], [7.276, 7.746, 13.298], [8.092, 0.174, 14.978], [10.093, 0.868, 19.187], [4.406, 10.712, 16.79], [10.065, 2.662, 13.467], [1.71, 0.348, 11.568], [4.458, 8.213, 17.174], [6.538, 7.356, 16.9], [7.258, 3.111, 9.722]]}, "run_times": ["melt and quench of 2 cells with the learned potential PET-MAD, 64 runs (162 atoms): 1,924 to 5,153 s each on 4 vCPUs (AMD EPYC, Intel Xeon).", "r²SCAN relaxation, 127 runs (162 atoms): 104 to 951 s each on 16 vCPUs (AMD EPYC, Intel Xeon).", "HSE06 single point, 4 runs (162 atoms): 453 to 1,264 s each on 16 vCPUs (AMD EPYC, Intel Xeon)."]}